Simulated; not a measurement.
{"formula": "KSc(CO3)2", "space_group": "R-3", "property": "refractive index and optical absorption", "method": {"name": "r²SCAN by independent particles, moved to HSE06's gap, without excitons, local fields, phonons or spin–orbit coupling", "program": "dft", "known_error": "In our tests on 54 crystals with direct gaps over 1.2 eV, it missed the refractive index measured below the gap by 3% on average, while Abbe numbers were about a quarter too high, and absorption near the edge was often only half the measured."}, "notes": ["Local fields, which are strong in a molecule or a molecular ion, would lower the index most along its bonds, and can halve the birefringence, though they hardly changed a carbonate's.", "Coordinates of k are in the reciprocal axes of the conventional cell.", "The remaining notes are on the crystal's structure and ground state.", "The gap in r²SCAN is typically 20 to 30% too narrow, by our tests."], "caution": "The crystal's structure or ground state is in some doubt; see the notes after the results.", "structure": {"cell": {"a": 5.037, "c": 17.451}, "sites": [["K", "3a", 0, 0, 0], ["Sc", "3b", 0, 0, 0.5], ["C", "6c", 0, 0, 0.235], ["O", "18f", 0.0498, 0.4574, 0.9028]], "relaxed_in": "r²SCAN", "starting_structure": "a calculated one, made by putting other elements into a structure from the Materials Project or the Crystallography Open Database and relaxing it with the learned potential PET-OMat"}, "values": {"refractive_index_at_long_wavelengths": 1.64, "electronic_permittivity": 2.69, "refractive_index_at_589_nm": 1.66, "refractive_index_at_589_nm_by_polarisation": {"across c": 1.72, "along c": 1.53}, "birefringence_at_long_wavelengths": 0.184, "birefringence_at_589_nm": 0.194, "abbe_number": 50, "onset_of_direct_absorption_at_1_per_μm_eV": 6.22, "onset_above_band_gap_eV": 0.42, "onset_of_direct_absorption_at_10_per_μm_eV": 6.72, "direct_absorption_at_589_nm_per_μm": 0, "efficiency_of_an_ideal_solar_cell_0.5_μm_thick_by_direct_absorption_percent": 0.0}, "ground_state": {"method": "r²SCAN", "program": "dft", "energy_above_hull_meV_per_atom": 0, "magnetic_order": "none"}, "notes_on_the_results": {"notes": ["Every transition is moved up by 1.44 eV, which makes the least direct gap 5.80 eV, as in HSE06. That is also its band gap.", "The transition across r²SCAN's least direct gap, at the zone-boundary point k = (0, 0, 1.5), is forbidden or nearly so: its Kane energy 2|p|²/m is under 0.01 eV. The first transition at that point whose mean Kane energy is 1 eV or more lies 0.98 eV higher.", "Direct absorption that is under 1 per μm, but can still matter in a thick piece, begins at the least direct gap of 5.80 eV.", "Some polarisation reaches 1 per μm at 6.16 eV, and at 6.37 eV all of them do, a spread of 0.21 eV. By axis, it is first reached at 6.16 eV across c and 6.37 eV along c.", "Up to 13 eV, the mean ε₂, smoothed by 0.1 eV, has peaks of 1.8 at 6.9 eV, 4.4 at 7.8 eV, 3.4 at 8.8 eV and 2.6 at 9.6 eV.", "The onsets share the error of HSE06's gap. In our tests on crystals other than halides to which it gave 4 to 6 eV, HSE06 missed 14 measured band gaps by 0.4 eV on average, nearly always too narrow, and 28 edges of absorption by as much, either way.", "The remaining notes are on the crystal's structure and ground state.", "Learned potentials relaxed some other structures of this formula and put them higher, and DFT didn't calculate them, so one may still be lower."]}, "run_times": {"this_property": ["HSE06 single point with band energies (10 atoms, 50 k-points, bands at 2 k-points): 9 s on 16 vCPUs (AMD EPYC).", "r²SCAN single point with independent-particle optics (10 atoms, 196 k-points, 66 bands, k·p interpolation between the k-points): 23 s on 4 vCPUs (AMD EPYC).", "r²SCAN single point with independent-particle optics (10 atoms, 196 k-points, 1 k-point for the optics, 23 empty bands): 8 s on 4 vCPUs (AMD EPYC).", "Together these used 4.5 vCPU-minutes."]}}